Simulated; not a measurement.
{"material": "amorphous Si₉₅B₅ oxynitride with 80% N", "nominal_atomic_percent": {"B": 2.07, "N": 46.81, "O": 11.7, "Si": 39.41}, "how_its_cells_were_made": "The learned potential PET-MAD-S 1.6 cooled 6 melts of about 100 atoms (starting temperature 3800 to 4200 K) at 100 to 120 K/ps, with its pressure corrected to DFT's, to 45% of their starting temperature, and then to 300 K in a few ps. VASP, in r²SCAN+rVV10 without spin, then relaxed each glass's atoms and volume at 0 K. Springs kept the hot anions from pairing. So fast a quench leaves more disorder than a real glass has, and the composition may really crystallise or unmix.", "cell": "Number 4 of 6. One cell's values scatter about the glass's.", "atoms_in_the_cell": {"B": 2, "N": 46, "O": 12, "Si": 39}, "structure": {"method": "A learned potential's quench, last relaxed in r²SCAN+rVV10 by our DFT code.", "cubic_cell_side_angstrom": 10.306, "positions_angstrom": {"B": [[3.7, 9.92, 8.68], [0.15, 7.55, 5.23]], "N": [[5.22, 7.89, 0.88], [3.8, 10.17, 10.12], [0.66, 8.74, 5.93], [4.35, 2.61, 3.77], [5.46, 1.4, 6.26], [6.04, 6.13, 6.78], [2.88, 6.45, 0.83], [9.3, 6.66, 9.8], [8.72, 9.81, 5.05], [0.14, 1.19, 7.94], [7.62, 9.09, 2.37], [3.08, 3.92, 1.7], [1.21, 1.03, 5.5], [8.14, 3.75, 0.53], [0.88, 0.56, 0.62], [5.67, 4.56, 2.5], [2.25, 1.26, 2.86], [10.24, 9.08, 8.89], [6.42, 3.68, 5.19], [7.67, 0.02, 7.52], [6.23, 8.77, 5.74], [5.17, 5.12, 10.25], [4.99, 3.78, 7.74], [7.49, 6.44, 1.26], [4.35, 6.67, 8.61], [2.38, 2.61, 6.96], [1.76, 7.21, 7.88], [8.25, 4.5, 3.24], [8.79, 1.21, 9.63], [8.5, 5.23, 6.15], [7.4, 8.73, 9.76], [6.7, 6.34, 4.23], [2.42, 9.98, 7.86], [4.05, 10.28, 4.8], [7.28, 5.45, 8.74], [7.96, 2.8, 7.35], [2.65, 5.24, 6.64], [0.59, 4.87, 0.77], [3.04, 8.81, 2.44], [1.95, 3.74, 4.27], [4.95, 9.7, 8.01], [5.25, 0.18, 1.82], [8.39, 7.75, 7.31], [6.31, 1.16, 9.66], [7.6, 1.74, 1.85], [0.09, 10.03, 3.27]], "O": [[4.2, 5.19, 4.6], [0.06, 4.73, 7.83], [9.63, 7.59, 4.1], [4.0, 7.48, 5.9], [0.67, 7.54, 1.67], [10.08, 2.42, 2.48], [2.64, 4.26, 9.23], [2.21, 6.46, 3.64], [6.53, 0.85, 4.01], [0.55, 6.28, 5.65], [10.13, 3.22, 5.76], [4.82, 2.58, 0.64]], "Si": [[4.24, 9.23, 1.23], [6.97, 8.08, 1.01], [3.01, 10.18, 3.49], [9.23, 3.92, 6.88], [4.39, 6.62, 0.03], [8.04, 5.39, 10.24], [5.56, 5.34, 8.44], [6.82, 0.38, 2.51], [2.59, 5.27, 4.71], [8.7, 1.35, 7.93], [5.09, 9.97, 6.28], [1.04, 5.84, 7.15], [1.34, 2.74, 5.5], [7.64, 2.05, 0.16], [3.25, 3.84, 7.74], [5.2, 4.04, 4.05], [8.84, 8.12, 8.96], [0.62, 0.98, 2.16], [6.2, 2.89, 6.74], [7.81, 9.12, 6.32], [1.13, 8.78, 7.66], [2.82, 2.87, 3.03], [7.0, 5.62, 2.65], [2.2, 4.77, 0.49], [10.31, 0.43, 9.58], [3.36, 6.83, 7.28], [0.19, 6.42, 0.61], [6.58, 9.99, 8.81], [5.11, 1.36, 4.59], [4.75, 4.07, 1.18], [0.13, 10.15, 5.02], [7.6, 4.89, 4.81], [4.95, 1.05, 0.34], [8.63, 3.16, 2.18], [7.64, 6.22, 7.25], [1.66, 1.08, 7.21], [8.97, 9.02, 3.49], [5.67, 7.13, 5.51], [2.23, 7.28, 2.21]]}}, "density": {"method": "The volume that VASP's r²SCAN+rVV10 gave after the learned potential's quench.", "known_error": "It was 4% from the measured density (root mean square) in 45 oxide glasses and dense films.", "g_per_cm3": 2.96}, "thermal_conductivity": {"method": "Calculated by the harmonic theory of Allen and Feldman, in r²SCAN+rVV10 without spin, by our plane-wave PAW DFT code. That relaxed the cell's atoms again at its volume, to 0.003 eV/Å, and found its force constants by perturbation theory, at 500 eV and Γ. They were interpolated to 4×4×4 wavevectors, with the long-ranged forces of the Born charges. A mode's diffusivity sums its couplings to the others by the heat flux, and we gave that sum's delta function a Gaussian's standard deviation of 1.8 meV, which is four spacings of the lower half of the modes. The modes have Bose–Einstein statistics, and the structure is frozen at every temperature. Anharmonicity, the long free paths of sound waves, any electrons' heat and a film's interfaces are left out.", "known_error": "It usually reads low, and it failed its check on films. For about 55 bulk oxide glasses at room temperature, it gave a median 0.8 of the measured value, and 0.65 to 1.1 for eight in ten. About a quarter of those were measured as diffusivities, which we multiplied by our own heat capacities. For 19 oxide and nitride films the median was 0.8 too, but that range was 0.5 to 1.6, and it predicted the changes between one laboratory's films no better than assuming none. In–Zn and In–Ga–Zn oxides read 0.45 to 0.75, and no oxide of Hf or Zr could be checked. Other temperatures are nearly unchecked, and the cold values can be much lower still, as Si₃N₄'s was at 100 K.", "cautions": ["Some of these results are doubtful; see the notes after them."], "at_300_k_w_per_m_k": 1.27, "along_x_y_and_z_at_300_k_w_per_m_k": [1.17, 1.35, 1.29], "by_temperature_w_per_m_k": {"100 K": 0.454, "150 K": 0.743, "200 K": 0.969, "250 K": 1.14, "300 K": 1.27, "400 K": 1.45, "500 K": 1.56, "600 K": 1.63}, "notes_on_the_results": {"cautions": ["In this cell, halving or doubling the Gaussian changes the value at 100 K by 15%."]}}, "dielectric_response": {"method": "Perturbation theory in r²SCAN+rVV10 by our DFT code, on a shifted 2×2×2 mesh, with the ions' part from the harmonic modes at Γ. One soft mode can dominate that part in a cell.", "known_error": "These weren't themselves checked against measurements. In 356 oxide cells both constants were a median 2% above those of a method in VASP, whose static constant erred by about 25% against measured oxides. That one was 1.6 to 1.8 times too high for five of nine films with much La or Zr, and only 0.4 to 0.6 of the four highest measured constants, those of Nb₂O₅, SrTa₂O₆, LaLuO₃ and a bismuth borate.", "electronic_dielectric_constant": 3.82, "static_dielectric_constant": 8.31, "mean_born_charges_e": {"B": 2.28, "N": -2.38, "O": -1.98, "Si": 3.3}}, "run_times": ["r²SCAN+rVV10 relaxation, perturbation theory with a field and Allen–Feldman sums in our DFT code (99 atoms): 325 s on 16 vCPUs (AMD EPYC)."]}